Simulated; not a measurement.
{"formula": "Ba2AgAu3Ge4", "space_group": "P-4m2", "property": "optical response and colour of a metal", "method": {"name": "r²SCAN", "program": "dft", "known_error": "In our tests on 21 metals, its reflectance near 633 nm missed the measured one by 4 percentage points in the median, but by 19 to 28 in copper, TiN and AuAl₂, and in an earlier test by 38 in VN."}, "notes": ["The spectrum is that of independent particles, without local fields or spin–orbit coupling. The free electrons' damping isn't calculated, but taken as 0.1 eV. The transitions between bands are smeared by 0.1 eV, and their lifetimes, which would smooth peaks and dips, are left out.", "A reflectance is a flat surface's at normal incidence, and the colour is that of its mirror reflection in daylight. They and ε are means over polarisations. The film is free-standing and has that mean ε, and the sunlight is AM1.5G. The sphere is far smaller than the wavelength, and a value for a range is a mean over photon energy. The dip is the lowest clear local minimum from 390 to 750 nm, and its place is only rough.", "r²SCAN puts the filled d bands of Au too high, so any transitions from them begin too low, in a true metal by some tenths of an eV.", "The lowest plasmon is taken as the first energy at which ε₁ rises through zero with an ε₂ under 2, or under 5 if that zero is sharp. The strongest peak of energy loss can lie far higher. Over 8 eV ε₁ often grazes zero, so the plasmon can be many eV wide, and another zero could have counted. Its energy hasn't been tested against measurement."], "values": {"unscreened_plasma_energy_of_free_electrons_eV": 4.58, "least_unscreened_plasma_energy_over_polarisations_eV": 3.27, "polarisation_of_plasmon_and_onset": "across c", "lowest_plasmon_eV": 11.86, "interband_onset_eV": null, "reflectance_percent": {"450 nm": 44, "550 nm": 47, "633 nm": 53, "650 nm": 54}, "permittivity_at_633_nm": {"ε1": -3.8, "ε2": 12}, "dip_in_reflectance": {"wavelength_nm": 500, "reflectance_percent": 37}, "interband_ε2": {"0.5 eV": 61, "0.75 eV": 36, "1 eV": 20, "1.25 eV": 21, "1.5 eV": 18, "2 eV": 12, "3 eV": 11, "5 eV": 7.2}, "plasmonic_quality_−ε1/ε2_at_633_nm": 0.32, "colour_CIELAB": {"L*": 74, "a*": 7, "b*": 5, "C*": 9}, "sunlight_absorbed_by_an_opaque_piece_percent": 41, "daylight_through_a_10_nm_film_percent": 40, "width_of_hyperbolic_range_eV": 0.0, "absorption_of_a_small_sphere_in_water_um2_per_um3": {"400 to 700 nm": 22, "700 to 1350 nm": 6.8}, "mean_interband_ε2_from_800_to_2500_nm": 29}, "structure": {"cell": {"a": 4.611, "c": 10.718}, "sites": [["Ba", "2g", 0, 0.5, 0.2495], ["Ag", "1a", 0, 0, 0], ["Au", "1b", 0.5, 0.5, 0], ["Au", "2g", 0, 0.5, 0.6233], ["Ge", "1c", 0.5, 0.5, 0.5], ["Ge", "1d", 0, 0, 0.5], ["Ge", "2g", 0, 0.5, 0.8707]], "relaxed_in": "r²SCAN", "starting_structure": "a calculated one from the Alexandria database"}, "ground_state": {"method": "r²SCAN", "program": "dft", "energy_above_hull_meV_per_atom": 21, "magnetic_order": "none"}, "notes_on_the_results": {"notes": ["The free electrons' plasma energy is 4.58 eV (5.1 across c and 3.3 along c). The plasmon is given for light polarised across c, where the crystal conducts best. That polarisation's ε₁ first rises through zero at 2.42 eV, but with an ε₂ of 8.9 that is too damped to count as a plasmon. The lowest zero that is sharp, or has little loss, is the plasmon at 11.86 eV.", "Up to 8 eV, the mean ε₂ of the transitions between bands has a local peak of 11 at 2.8 eV. For light polarised across c, the ε₂ of the transitions between bands is already over 1 at 0.3 eV, the lowest energy that is looked at, so no onset is given. A clear window, in which it stays under 1 just above the plasmon, is looked for only where the plasmon lies under 5 eV.", "At 633 nm, depending on the polarisation, it reflects 55% across c and 50% along c, a contrast of 5 points.", "Between 0.5 and 5 eV, a small sphere of it in water absorbs with its most prominent peak at 2.36 eV, where its cross-section for each volume is 27 μm² per μm³ and ε is −0.41 + 7.8i for the polarisation that absorbs most. By 5 eV that cross-section has risen further, to 61. The sphere's plasmon needs ε₁ near −3.5 and a small ε₂.", "From 3.80 eV to 4.55 eV, ε₁ is negative for one polarisation and positive for another, and that is the widest of several such stretches. But to count as hyperbolic it has to be larger in size than ε₂ in both, and no such range is 0.05 eV wide. Within that stretch it comes nearest at 4.24 eV, where ε is −1.1 + 5.9i across c and 1.4 + 7.3i along c."]}, "run_times": {"this_property": ["r²SCAN single point with independent-particle optics (10 atoms, 256 k-points, 128-point k-mesh for the optics, 153 bands, k·p interpolation between the k-points): 2.4 min on 4 vCPUs (AMD EPYC)."]}}